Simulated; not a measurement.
{"formula": "TbH2Br", "space_group": "R-3m", "property": "band gap", "method": {"name": "HSE06, without phonons or spin–orbit coupling", "program": "our DFT code", "known_error": "In our tests on six semiconductors with 4f electrons in the core, HSE06's gap was narrower than the measured one, mostly an edge of absorption, by 0.35 eV on average and by up to 0.6."}, "notes": ["HSE06's band edges were sought on its k-mesh, at points where the ground state's bands lie at or near their edges, and where its own levels pointed to a narrower gap. So a place that symmetry doesn't fix is usually taken from those bands, and is only rough.", "Real 4f levels can lie within the gap, and absorb light below it.", "Coordinates of k are in the reciprocal axes of the conventional cell.", "The remaining notes are on the crystal's structure and ground state.", "Tb is calculated as trivalent, with its 4f electrons held in the core, so their moment and levels are left out. Its PAW file is pslibrary's, regenerated with an added f projector that was set by agreement with VASP."], "values": {"band_gap_eV": 2.39, "gap_type": "indirect", "valence_top_at": "Γ", "conduction_bottom_at": "near k = (0.1, 0.1, 0)", "least_direct_gap_eV": 2.69, "least_direct_gap_at": "Γ"}, "structure": {"cell": {"a": 3.755, "c": 30.834}, "sites": [["Tb", "6c", 0, 0, 0.1146], ["H", "6c", 0, 0, 0.1867], ["H", "6c", 0, 0, 0.4544], ["Br", "6c", 0, 0, 0.2816]], "relaxed_in": "r²SCAN+rVV10", "starting_structure": "a calculated one from the Materials Project"}, "ground_state": {"method": "r²SCAN+rVV10", "program": "our DFT code", "energy_above_hull_meV_per_atom": 0, "band_gap_eV": 1.99, "magnetic_order_without_4f_moments": "none"}, "run_times": {"this_property": ["Our DFT code, HSE06 single point with band energies (8 atoms, 100 k-points, bands at 2 k-points): 37 s on 16 vCPUs (AMD EPYC)."]}}